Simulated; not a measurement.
{"formula": "Rb2AlF5", "space_group": "P4/mmm", "property": "elastic stiffness", "method": {"name": "r²SCAN, from the stresses under strains of about 1% with the atoms relaxed, at 0 K", "program": "dft", "known_error": "In our tests of r²SCAN on semiconductors and insulators without moments, the bulk modulus was typically 6% from the measured one (167 crystals), and the shear modulus 4%, mostly too high (57)."}, "notes": ["The constants are the independent ones, in Voigt's notation, with x along a and y in the plane of a and b.", "The first three moduli are a polycrystal's, as Hill's means of Reuss's and Voigt's bounds, and they give the sound speeds and the Debye temperature. The hydrostatic bulk modulus is a single crystal's, in the limit of zero pressure. The minimum conductivity is Cahill's estimate of what vibrations alone would carry in the same solid fully disordered, at high temperature, and isn't the crystal's.", "An elastically stable crystal can still have unstable vibrations.", "The remaining notes are on the crystal's structure and ground state.", "The gap of a halide in r²SCAN is typically 25 to 35% too narrow, by our tests."], "values": {"bulk_modulus_GPa": 30.2, "shear_modulus_GPa": 18.2, "young_modulus_GPa": 45.4, "poisson_ratio": 0.25, "elastically_stable": true, "elastic_constants_GPa": {"C11": 51.8, "C12": 5.5, "C13": 19.6, "C33": 99.8, "C44": 19.0, "C66": 8.7}, "density_g_per_cm3": 3.37, "hydrostatic_bulk_modulus_GPa": 27.8, "bulk_modulus_bounds_GPa": [27.8, 32.5], "shear_modulus_bounds_GPa": [16.4, 19.9], "universal_anisotropy_index": 1.2, "bulk_over_shear_modulus": 1.66, "young_moduli_along_x_y_z_GPa": [47.9, 47.9, 86.4], "linear_compressibilities_along_x_y_z_per_TPa": [16.2, 16.2, 3.66], "longitudinal_sound_speed_km_per_s": 4.02, "transverse_sound_speed_km_per_s": 2.32, "mean_sound_speed_km_per_s": 2.58, "debye_temperature_K": 293, "minimum_lattice_thermal_conductivity_W_per_m_K": 0.7}, "structure": {"cell": {"a": 6.199, "c": 3.752}, "sites": [["Rb", "2e", 0, 0.5, 0.5], ["Al", "1a", 0, 0, 0], ["F", "1b", 0, 0, 0.5], ["F", "4j", 0.2041, 0.2041, 0]], "relaxed_in": "r²SCAN", "starting_structure": "a calculated one, made by putting other elements into a structure from the Materials Project or the Crystallography Open Database and relaxing it with the learned potential PET-OMat"}, "ground_state": {"method": "r²SCAN", "program": "dft", "energy_above_hull_meV_per_atom": 0, "magnetic_order": "none"}, "run_times": {"this_property": ["r²SCAN relaxation in a fixed cell for the elastic constants, 5 runs (8 atoms, 128 k-points): from 8 s (1 step) to 20 s (3 steps) on 4 vCPUs, summing to 78 s."]}}